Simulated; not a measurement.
{"formula": "LaNiPdSbAs", "space_group": "P4/nmm", "property": "plasma frequency and Fermi velocity", "method": {"name": "r²SCAN", "program": "The DFT code and BoltzTraP2 26.3.1", "known_error": "In our tests on 28 metals, its plasma frequencies missed the measured ones by 13% in the median and were mostly too high, most of all in the magnets Fe and FeSn, at 1.7 and 2.6 times the measured."}, "notes": ["BoltzTraP2 interpolated the bands from 4609 irreducible k-points. The sums over the Fermi surface are at 300 K, without spin–orbit coupling. The plasma frequency is Drude's, unscreened. All electrons are taken to have one mean free path λ, which isn't calculated. Correlations that make electrons heavier are left out."], "values": {"plasma_frequency_eV": 3.57, "rms_fermi_velocity_1e5_m_per_s": 5.01, "resistivity_times_mean_free_path_1e-16_ohm_m2": 20.5, "lowest_plasma_frequency_eV": 3.29, "highest_plasma_frequency_eV": 3.7, "resistivity_times_mean_free_path_along_best_axis_1e-16_ohm_m2": 18.2, "resistivity_times_mean_free_path_along_worst_axis_1e-16_ohm_m2": 27.3}, "structure": {"origin_choice": 2, "cell": {"a": 4.471, "c": 9.908}, "sites": [["La", "2c", 0.25, 0.25, 0.2345], ["Ni", "2c", 0.25, 0.25, 0.6264], ["Pd", "2a", 0.75, 0.25, 0], ["Sb", "2b", 0.75, 0.25, 0.5], ["As", "2c", 0.25, 0.25, 0.8618]], "relaxed_in": "r²SCAN", "starting_structure": "a calculated one from the Open Quantum Materials Database"}, "ground_state": {"method": "r²SCAN", "program": "dft", "energy_above_hull_meV_per_atom": 50, "magnetic_order": "none"}, "notes_on_the_results": {"notes": ["The plasma frequency is 3.70 eV in the ab plane and 3.29 along c, with a root mean square of 3.57. On their own k-mesh, these sums have 0.38 states per eV and atom at the Fermi level.", "The resistivity times λ is 18.2 × 10⁻¹⁶ Ω m² in the ab plane and 27.3 along c, with a harmonic mean of 20.5."]}, "run_times": {"this_property": ["r²SCAN single point with band energies (10 atoms, 256 k-points, bands at 50 k-points): 30 s on 4 vCPUs (Intel Xeon).", "r²SCAN single point with band energies, 14 runs (10 atoms, 256 k-points): from 17 s (bands at 320 k-points) to 71 s (bands at 1,152 k-points) on 16 vCPUs (Intel Xeon), summing to 8.6 min.", "BoltzTraP2, band interpolation and Boltzmann transport, 5 runs (10 atoms, 6 bands): from 3 s (50 irreducible k-points) to 20 s (1,680 irreducible k-points) on 4 vCPUs (Intel Xeon), summing to 37 s.", "BoltzTraP2, band interpolation and Boltzmann transport (10 atoms, 6 bands, 4,609 irreducible k-points): 87 s on 32 vCPUs (AMD EPYC).", "Together these used 3.1 vCPU-hours."]}}